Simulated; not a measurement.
{"step": "Ti(HN(CH3)2)Cp(NH)* → TiCp(NH)* + HN(CH3)2*", "abbreviations": {"Cp": "cyclopentadienyl, C5H5"}, "face": "TiN(100)", "about": "Part of a network of reactions for the thermal atomic layer deposition of TiN on itself. The slab was cut from the crystal at rev-vdW-DF2's lattice (a = 4.230 Å), and is 6.4 Å thick, with its lowest 50% of atoms held and N and Ti outermost. In rev-vdW-DF2 it had the lowest surface energy of 6 endings with the film's own formula, of 6 low-index faces that aren't polar, each in its smallest cell. In rev-vdW-DF2's tests of this slab with Cl, CO and an adatom, a finer k-mesh than the energies' moved an energy of adsorption by up to 0.03 eV (1.4%), a wider cell (where the site was the same) by 0.010 eV (0.5%), and more held layers by 0.12 eV (6.2%), where the percentages are of those energies' mean size. Its low work function can bring the program's warning of density in the vacuum, but 7.5 Å more vacuum moved the energies of NH₃, NH₂ and Br by under 0.001 eV (0.1% of their binding). Vibrations are taken on a rigid slab, so by the reduced mass the stretch of a bond to one of its N, other than H's, can be a quarter or more too low.", "method": "Plane-wave PAW DFT in our DFT code. rev-vdW-DF2 made the structures and vibrations, from starts that learned potentials proposed, and r²SCAN+rVV10, optB88-vdW and RPBE are single points on those structures. optB88-vdW is close kin to rev-vdW-DF2, so their agreement shows little, and RPBE has no dispersion, so it binds large fragments too weakly. A star marks what is adsorbed. Each fragment is alone in its cell on a clean face, where a film that grows is crowded and rough. Energies are electronic, with no zero-point energy unless they say so. The slab is Ti60N60, with its lowest 60 atoms held, in a cell of 1.34 nm² by 25 Å, with a dipole correction. Its k-mesh is 2×2 shifted for structures and 2×2 shifted for energies, which are extrapolated from a Gaussian smearing of 0.2 eV. Each energy had a search for lower electronic states. rev-vdW-DF2's also tested for a magnet, and the other methods have spin only where it found one. Wavenumbers are with the slab held still, so by the reduced mass the stretch of a bond to one of its atoms is too low, by up to about half where that atom is much the lighter. Reactants and products are each at their lowest found, and apart, from runs that aren't among those timed here. Atoms count as bonded within 1.22 times the sum of their covalent radii plus 0.1 Å, and hollows of different stacking aren't told apart.", "search": "The learned potential PET-MAD began 18 scans and 40 guesses with the bonds half made, and refined the lowest, which it also tried at 24 other places. Another learned potential climbed from 32 copies of the lowest tops. A second search began from a low pose of Ti(HN(CH3)2)Cp(NH)* that DFT had relaxed, and DFT also tried pulling that apart. DFT tried 3 of the lowest paths, and a lower one may exist. Moves between sites and conformers are taken to be faster than the step. One calculator jumped between all these structures, which is the likely cause of any warning on its trajectory's energy.", "known_errors": ["Against 15 barriers of small molecules on Ru, Rh, Ir and NiAl, derived from measurements (three are those of functionals that match molecular beams, one of them RPBE), the mean absolute error was 0.41 eV (46% of the mean size) in rev-vdW-DF2, 0.50 (55%) in r²SCAN+rVV10, 0.35 (39%) in optB88-vdW and 0.16 (18%) in RPBE. On average rev-vdW-DF2 put the 7 from the gas 0.56 eV (77%) too low, the 5 splittings on the surface 0.29 eV (31%) too low and the 3 recombinations 0.28 eV (22%) too high. In rev-vdW-DF2, 29 differences between them of over 0.2 eV (0.87 on average) were 58% off, and 86% had the right sign. So rev-vdW-DF2 missed our pass mark (0.2 eV and 25%, with differences under 50% off and 85% right in sign). RPBE met it. Trends between faces are barely tested. No measured case had a halogen, a precursor or a large ligand, or was on Mo or a silicide.", "In all 26 whole reactions that were checked against tabulated enthalpies (of metal halides, carbonyls and RuO₄), all four methods put the way from the gaseous precursor to the film too far uphill, by a mean 1.6 to 1.9 eV a molecule (47% to 57% of the mean size). Their spread doesn't show this error, and how it's shared among the steps is unknown.", "A random 162 steps were searched again on PET-MAD alone, about three times as hard and from another seed. In rev-vdW-DF2 its top was over 0.1 eV lower (about 14% of a typical barrier) in 24, and that much higher in 11. Only 10 of the lower ones were converged saddles that lead to the products, and those were at most 0.5 eV lower.", "As a test of the program alone, VASP made r²SCAN+rVV10 single points on the same structures for 1099 steps of smaller fragments without spin. Its barriers differed from our DFT code's by a mean 0.004 eV (0.6% of their mean size), and by at most 0.03."], "outcome": "On the lowest proposed path DFT found no saddle, and its start relaxed straight to the products. The top is no stationary point: DFT relaxed it with its reacting coordinates held where PET-MAD's path was highest, and with springs on any other bond within the adsorbate that was about to part.", "top_above_the_reactants_eV": {"r²SCAN+rVV10": 0.2, "optB88-vdW": 0.31, "RPBE": 0.12}, "reaction_energy_eV": {"rev-vdW-DF2": -0.12, "r²SCAN+rVV10": -0.31, "optB88-vdW": -0.14, "RPBE": -0.38, "range": "0.26 eV, 109% of their mean size (0.19 eV without RPBE)", "signs": "agree"}, "rates": {"about": "By transition-state theory, at kT/h over the highest in free energy of the top and the two sides, with no tunnelling, diffusion or count of equivalent paths. Where two fragments meet, a constant is per site, and is to be multiplied by both coverages. The adsorbate's atoms vibrate harmonically on a rigid slab, with imaginary modes and those under 50 cm⁻¹ raised to that, which understates the entropy of what is loosely bound.", "°C": [200, 300, 400], "forward": {"rev-vdW-DF2_zero_point_change_to_the_top_eV": -0.07, "rev-vdW-DF2_prefactor_over_the_top_at_300_°C_per_s": "2.1e+13", "log10_rate_constant_per_s": {"rev-vdW-DF2": [10.1, 10.7, 11.2], "r²SCAN+rVV10": [11.9, 12.2, 12.4], "optB88-vdW": [10.6, 11.2, 11.5], "RPBE": [12.7, 12.9, 13.0], "range": [2.6, 2.2, 1.8], "range_without_RPBE": [1.8, 1.5, 1.2]}}, "backward": {"rev-vdW-DF2_zero_point_change_to_the_top_eV": -0.05, "rev-vdW-DF2_prefactor_over_the_top_at_300_°C_per_s": "4.5e+12", "log10_rate_constant_per_s": {"rev-vdW-DF2": [7.9, 8.8, 9.4], "r²SCAN+rVV10": [7.7, 8.6, 9.3], "optB88-vdW": [8.3, 9.1, 9.6], "RPBE": [7.8, 8.7, 9.3], "range": [0.6, 0.5, 0.3], "range_without_RPBE": [0.6, 0.5, 0.3]}}}, "in_rev-vdW-DF2": {"apart": {"Ti(HN(CH3)2)Cp(NH)*": "Ti to 1 N and 4 Ti; N to 1 Ti", "TiCp(NH)*": "Ti to 1 N and 4 Ti; N to 1 Ti", "HN(CH3)2*": "N to 1 Ti"}, "along_the_path": {"top": {"eV_against_the_top_on_the_structures_mesh": 0.0, "parting_Ti1–N6_Å": 3.5, "bonded": "Ti to 1 N and 4 Ti; N to 1 Ti"}, "after": {"eV_against_the_top_on_the_structures_mesh": -0.3, "parting_Ti1–N6_Å": 3.1, "bonded": "Ti to 1 N and 4 Ti; N to 1 Ti (×2)"}}, "at_the_top": {"bonds_to_the_slab_Å": {"Ti1–N(s)": [1.97], "Ti1–Ti(s)": [2.83, 2.97, 3.1, 3.14], "N22–Ti(s)": [2.05]}, "own_bonds_Å": {"C2–N6": 1.46, "N6–C8": 1.46, "Ti1–C12": 2.39, "Ti1–C14": 2.38, "C12–C14": 1.43, "Ti1–C16": 2.38, "C14–C16": 1.43, "Ti1–C18": 2.4, "C16–C18": 1.42, "Ti1–C20": 2.41, "C12–C20": 1.42, "C18–C20": 1.42, "Ti1–N22": 1.85}, "bader_charge_e": -0.22, "bader_charges_e": {"Ti1": 1.45, "C2": 0.34, "N6": -1.0, "C8": 0.32, "C12": -0.17, "C14": -0.22, "C16": -0.16, "C18": -0.13, "C20": -0.14, "N22": -1.32}, "work_function_eV": {"clean": 3.18, "with_it": 3.09}, "d_band_centre_of_the_bonded_atoms_when_clean_eV": 0.79, "moment_of_the_cell_μB": 0.91, "largest_move_of_a_slab_atom_Å": 0.25, "wavenumbers_cm-1": "101i 60 71 75 77 82 97 111 129 133 165 194 196 235 272 285 321 354 382 429 492 591 600 603 691 753 762 775 793 823 827 862 872 928 991 993 998 1040 1052 1055 1111 1133 1145 1219 1238 1344 1351 1375 1400 1402 1411 1417 1420 1433 1447 1463 2857 2863 2931 2941 2988 3007 3048 3119 3134 3138 3149 3304 3423", "structure_Å": "Ti1 0.00 0.00 2.02; C2 2.28 3.71 3.20; H3 2.29 3.75 4.31; H4 3.08 3.03 2.87; H5 2.54 4.72 2.83; N6 1.00 3.30 2.65; H7 0.79 2.33 2.92; C8 -0.11 4.14 3.08; H9 0.02 5.16 2.70; H10 -0.19 4.21 4.19; H11 -1.04 3.72 2.69; C12 1.91 0.00 3.46; H13 2.71 0.73 3.36; C14 1.85 -1.27 2.81; H15 2.64 -1.70 2.20; C16 0.66 -1.93 3.25; H17 0.34 -2.92 2.94; C18 0.00 -1.07 4.17; H19 -0.95 -1.28 4.65; C20 0.77 0.11 4.30; H21 0.51 0.97 4.93; N22 -1.54 1.04 2.13; H23 -2.25 1.39 2.76; Ti(s) -1.71 1.18 0.09; Ti(s) 1.25 1.98 -0.07; Ti(s) -1.00 -1.82 -0.11; Ti(s) 2.00 -1.05 -0.11; N(s) 0.14 0.06 0.05"}}, "notes": ["Whatever has over nine atoms other than H is in a wider cell than the rest. Each energy is taken against its own cell's clean slab.", "Another path has a saddle in rev-vdW-DF2, at +0.19 eV from this top."], "run_times": ["a search for a fragment's poses with the learned potential PET-MAD (143 atoms): 898 s on 16 vCPUs (AMD EPYC).", "a search for a step's saddles with the learned potential PET-MAD, 2 runs (143 atoms): 3,429 to 4,156 s each on 16 vCPUs (AMD EPYC, Intel Xeon).", "rev-vdW-DF2 search for a saddle and its ends in our DFT code, with the learned potential PET-MAD choosing the steps, 4 runs (143 atoms): 1,456 to 7,764 s each on 16 vCPUs (AMD EPYC, Intel Xeon).", "rev-vdW-DF2 relaxation of a slab in our DFT code (120 atoms): 53 s on 16 vCPUs (AMD EPYC).", "rev-vdW-DF2 single point on a slab in our DFT code, with a search for lower electronic states, 3 runs (120 to 143 atoms): 85 to 1,405 s each on 16 vCPUs (AMD EPYC, Intel Xeon).", "r²SCAN+rVV10 single point on a slab in our DFT code, with a search for lower electronic states, 2 runs (120 to 143 atoms): 297 to 756 s each on 16 vCPUs (AMD EPYC, Intel Xeon).", "optB88-vdW single point on a slab in our DFT code, with a search for lower electronic states, 2 runs (120 to 143 atoms): 63 to 1,061 s each on 16 vCPUs (AMD EPYC, Intel Xeon).", "RPBE single point on a slab in our DFT code, with a search for lower electronic states, 2 runs (120 to 143 atoms): 45 to 255 s each on 16 vCPUs (AMD EPYC, Intel Xeon).", "searches for saddles and their ends with a learned potential, and not DFT (143 atoms): 26 s on one shared H100.", "rev-vdW-DF2 force constants of an adsorbate by finite differences in our DFT code, 4 runs (143 atoms): 1,602 to 4,788 s each on 16 vCPUs (AMD EPYC, Intel Xeon)."]}